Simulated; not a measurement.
{"formula": "WRh2Zn", "space_group": "P4/mmm", "property": "Bader charges", "method": {"name": "r²SCAN, with Bader's analysis of the density", "program": "our DFT code", "known_error": "In our tests on over 100 crystals, our DFT code's and VASP's mean charges of an element differed by 0.01 e in the median, and by about 0.3 e at most, in perchlorates, where our DFT code's match a calculation with all the electrons."}, "notes": ["A Bader charge is not an oxidation state: in a salt it's usually smaller, and in an alloy it also counts how the atoms share the space.", "Our own script averages the atoms' charges, and gives any maximum of the density on a bond between two like atoms of a non-metal or metalloid to those atoms.", "Electrons between the atoms, as in an electride, count as an atom's unless the density has a maximum there.", "The values leave out spin–orbit coupling."], "values": {"mean_charges_e": {"W": 0.86, "Rh": -0.61, "Zn": 0.37}, "mean_basin_volumes_Å3": {"W": 13.5, "Rh": 15.7, "Zn": 11.0}}, "structure": {"cell": {"a": 2.813, "c": 7.073}, "sites": [["W", "1a", 0, 0, 0], ["Rh", "2h", 0.5, 0.5, 0.2568], ["Zn", "1b", 0, 0, 0.5]], "relaxed_in": "r²SCAN", "starting_structure": "a calculated one from the Alexandria database"}, "ground_state": {"method": "r²SCAN", "program": "our DFT code", "energy_above_hull_meV_per_atom": 4, "magnetic_order": "none"}, "run_times": {"this_property": ["Our DFT code, r²SCAN single point with Bader charges (4 atoms, 3,888 k-points): 25 s on 4 vCPUs (AMD EPYC)."]}}